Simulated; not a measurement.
{"formula": "PrTbH2I4", "space_group": "P-6m2", "property": "effective masses", "method": {"name": "r²SCAN+rVV10 without spin–orbit coupling or phonons, as the bare bands' conductivity masses, averaged over each edge's carriers at 300 K", "program": "Our DFT code and BoltzTraP2 26.3.1", "known_error": "We have no test with 4f electrons in the core, and in our tests against HSE06 with spin–orbit coupling, r²SCAN's mean masses were 8% off for the electrons of 12 semiconductors and 13% off for the holes of nine, which were mostly too light."}, "notes": ["A carrier's mass is the harmonic mean over directions.", "The distance to the next band is the least at one k-point, among the states within 0.1 eV of the edge.", "Spin–orbit coupling on its heavy atoms can change the masses markedly.", "Real 4f levels, which are left out, can lie within the gap, and then take the place of a band edge.", "Coordinates of k are in the reciprocal axes of the conventional cell.", "The remaining notes are on the crystal's structure and ground state.", "Pr and Tb are calculated as trivalent, with their 4f electrons held in the core, so those moments and levels are left out. Their PAW files are pslibrary's, regenerated with an added f projector that was set by agreement with VASP.", "The gap in r²SCAN+rVV10 is usually too narrow, but the 4f levels that are left out, above all Pr's and Tb's, can really lie inside a wide gap, and make the real one narrower still.", "With spin–orbit coupling a gap in r²SCAN+rVV10 is usually too narrow, so it needn't be nearer the real one than the gap without.", "The ground state's values with spin–orbit coupling are our DFT code's without it, plus the changes that VASP finds in r²SCAN, since our DFT code can't add it with our PAW files that hold 4f electrons in the core."], "caution": "The crystal's structure or ground state is in some doubt; see the notes after the results.", "values": {"electron_mass_mₑ": 1.1, "electron_masses_by_direction_mₑ": {"in the ab plane": 1.4, "along c": 0.74}, "electron_density_of_states_mass_mₑ": 4.2, "effective_density_of_conduction_states_at_300_K_per_cm3": 2.2e+20, "conduction_bottom_at": "near k = (0.14, 0.11, 0)", "distance_to_the_next_conduction_band_eV": 0.34, "hole_mass_mₑ": 1.7, "hole_masses_by_direction_mₑ": {"in the ab plane": 1.5, "along c": 2.2}, "hole_density_of_states_mass_mₑ": 2.4, "effective_density_of_valence_states_at_300_K_per_cm3": 9.4e+19, "valence_top_at": "near k = (0.03, 0, 0)", "distance_to_the_next_valence_band_eV": 0.31}, "structure": {"cell": {"a": 4.069, "c": 15.507}, "sites": [["Pr", "1a", 0, 0, 0], ["Tb", "1b", 0, 0, 0.5], ["H", "1c", "1/3", "2/3", 0], ["H", "1f", "2/3", "1/3", 0.5], ["I", "2h", "1/3", "2/3", 0.3655], ["I", "2i", "2/3", "1/3", 0.1421]], "relaxed_in": "r²SCAN+rVV10", "starting_structure": "a calculated one from the Open Quantum Materials Database"}, "ground_state": {"method": "r²SCAN+rVV10", "program": "our DFT code", "energy_above_hull_meV_per_atom": 7, "magnetic_order_without_4f_moments": "none"}, "notes_on_the_results": {"notes": ["The remaining notes are on the crystal's structure and ground state.", "The ground state's band edges weren't searched for again with spin–orbit coupling, so its gap with that may be too wide."]}, "run_times": {"this_property": ["Our DFT code, r²SCAN+rVV10 single point with band energies, 2 runs (8 atoms, 72 k-points): 10 s (bands at 2 k-points) and 17 s (bands at 28 k-points) on 4 vCPUs (Intel Xeon).", "Our DFT code, r²SCAN+rVV10 single point with band energies, 4 runs (8 atoms, 72 k-points): from 13 s (bands at 109 k-points) to 36 s (bands at 320 k-points) on 16 vCPUs (Intel Xeon), summing to 87 s.", "BoltzTraP2, band interpolation and Boltzmann transport (8 atoms, 6 bands, 320 irreducible k-points): 5 s on 4 vCPUs (Intel Xeon).", "Together these used 25 vCPU-minutes."]}}